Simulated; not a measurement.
{"formula": "BiMg2IrO8", "space_group": "Cmmm", "property": "Bader charges", "method": {"name": "r²SCAN, with Bader's analysis of the density", "program": "our DFT code", "known_error": "In our tests on over 100 crystals, our DFT code's and VASP's mean charges of an element differed by 0.01 e in the median, and by about 0.3 e at most, in perchlorates, where our DFT code's match a calculation with all the electrons."}, "notes": ["Sites are numbered by element in the order of the structure's list, and are given only where an element's atoms differ by 0.05 e or more.", "A Bader charge is not an oxidation state: in a salt it's usually smaller, and in an alloy it also counts how the atoms share the space.", "Our own script averages the atoms' charges, and gives any maximum of the density on a bond between two like atoms of a non-metal or metalloid to those atoms.", "Electrons between the atoms, as in an electride, count as an atom's unless the density has a maximum there.", "The values leave out spin–orbit coupling."], "caution": "The crystal's structure or ground state is in some doubt; see the notes after the results.", "values": {"mean_charges_e": {"Bi": 2.56, "Mg": 1.77, "Ir": 2.47, "O": -1.07}, "charges_of_unlike_sites_e": {"O1": -1.24, "O2": -0.96, "O3": -1.04}, "mean_basin_volumes_Å3": {"Bi": 13.2, "Mg": 4.7, "Ir": 10.0, "O": 13.3}}, "structure": {"cell": {"a": 6.496, "b": 6.665, "c": 6.417}, "sites": [["Bi", "2a", 0, 0, 0], ["Mg", "4l", 0, 0.5, 0.2494], ["Ir", "2d", 0, 0, 0.5], ["O", "4g", 0.3101, 0, 0], ["O", "4h", 0.2791, 0, 0.5], ["O", "8n", 0, 0.1932, 0.2766]], "relaxed_in": "r²SCAN", "starting_structure": "a calculated one from the Alexandria database"}, "ground_state": {"method": "r²SCAN", "program": "our DFT code", "energy_above_hull_meV_per_atom": 62, "magnetic_order": "none"}, "notes_on_the_results": {"notes": ["The remaining notes are on the crystal's structure and ground state.", "The ground state's bands, in r²SCAN, touch or overlap only slightly, and that functional can close a real gap."]}, "run_times": {"this_property": ["Our DFT code, r²SCAN single point with Bader charges (12 atoms, 640 k-points): 20 s on 4 vCPUs (AMD EPYC)."]}}